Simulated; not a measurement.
{"fragment": "O", "formula": "O", "covered_by": "(Cp)*, 3 in the cell, or 1.6 a nm²", "abbreviations": {"Cp": "cyclopentadienyl, C5H5"}, "face": "Ir(211)", "about": "Part of a network of reactions for the thermal atomic layer deposition of Ir on itself. The slab was cut from the crystal at rev-vdW-DF2's lattice (a = 3.859 Å), and is 8.5 Å thick, with its lowest 50% of atoms held. It has (111) terraces three atoms wide, between (100) steps. In rev-vdW-DF2's tests of this slab with Cl, CO and an adatom, a finer k-mesh than the energies' moved an energy of adsorption by up to 0.008 eV (0.4%), a wider cell (where the site was the same) by 0.009 eV (0.5%), and more held layers by 0.02 eV (1.2%), where the percentages are of those energies' mean size.", "method": "Plane-wave PAW DFT in our DFT code. rev-vdW-DF2 made the structures and vibrations, from starts that learned potentials proposed, and r²SCAN+rVV10, optB88-vdW and RPBE are single points on those structures. optB88-vdW is close kin to rev-vdW-DF2, so their agreement shows little. RPBE has no dispersion, so it binds large fragments too weakly, to the slab and to each other. A star marks what is adsorbed. Energies are electronic, with no zero-point energy unless they say so. PET-MAD ran with D3 dispersion. The slab is Ir120, with its lowest 60 atoms held, in a cell of 1.82 nm² by 25 Å, with a dipole correction. Its k-mesh is 2×2 shifted for structures and 2×2 shifted for energies, which are extrapolated from a Gaussian smearing of 0.2 eV. Each energy had a search for lower electronic states. rev-vdW-DF2's also tested for a magnet, and the other methods have spin only where it found one. In a bond or a structure the slab's atoms are marked (s) and the layer's (l), and z is from the slab's highest atom under the layer alone. Atoms count as bonded within 1.22 times the sum of their covalent radii plus 0.1 Å, and hollows of different stacking aren't told apart. Wavenumbers are with the slab held still, so by the reduced mass the stretch of a bond to one of its atoms is too low, by up to about half where that atom is much the lighter. The layer is held still too, so the stretch of a heavy atom's bond to one of its light atoms can be several times too low. The layer's copies are spectators, and whatever the equation names is added to them. Every structure has that same count, which stay whole on the slab but are arranged anew, and its energy is taken against the layer alone, as its own search arranged it, which needn't be the lowest way. What is added can squeeze the spectators into the rest of a small cell, which can cost more than on a wide face at this coverage. Only a metal atom that is added, bare or in a complex, may bond to spectators, and not if one of its ligands is their like. Any other bond to one counts as another species, and so as another step. Whether such a layer would form, or last at a process's temperature, isn't tested here.", "the_layer_alone_in_rev-vdW-DF2": {"copies_by_their_bonds": {"C to 1 Ir (×5)": 3}}, "known_errors": ["Against 9 binding energies of H, O and small molecules on Ru, Rh and Ir, derived from measurements, the mean absolute error was 0.33 eV (29% of the mean size) in rev-vdW-DF2, 0.49 (43%) in r²SCAN+rVV10, 0.33 (29%) in optB88-vdW and 0.29 (25%) in RPBE. In rev-vdW-DF2, all of them were too strong. RPBE's error is mostly that of NH₃ and two alkanes, which it binds too weakly or not at all. In rev-vdW-DF2, 7 differences between them of over 0.2 eV (0.61 on average) were 25% off, and 100% had the right sign. So rev-vdW-DF2 missed our pass mark (0.2 eV and 25%, with differences under 50% off and 85% right in sign). Trends between faces are barely tested. No measured case had a halogen, a precursor or a large ligand, or was on Mo or a compound.", "That check is of clean faces. Among spectators only two values were checked, water's binding among O on Ru and CO's barrier to burning among O on Rh (with 0.44 of a layer, against the measured 0.5), and the mean absolute error was 0.18 eV (20% of the mean size) in rev-vdW-DF2, 0.33 (37%) in r²SCAN+rVV10, 0.18 (21%) in optB88-vdW and 0.27 (30%) in RPBE. These are too few for a pass.", "A lower arrangement may exist. A fragment that is no step's reactant has seldom had such a start.", "Of 161 random states and tops on covered faces, a search twice as long from another seed found one lower by over 0.1 eV for 29 (18%), by 1.12 eV at most, and only a higher one for 25. It found one for 1 of the 2 that had none.", "In 14 random cases with no spin in the narrower cells, VASP's r²SCAN+rVV10 gave the saddles' heights over their two ends within 0.008 eV of this program's on average (1.0% of their mean size), and 0.04 eV at worst."], "search": "The learned potential PET-MAD relaxed 66 starts, and then 32 changes to the lowest. Some were set aside, as a spectator broke up (3 starts); it bonded to a spectator (2 starts). Another learned potential relaxed the lowest again. DFT relaxed 4 of the proposed structures.", "reaction": "H2O(g) → O* + H2(g)", "its_energy_eV": {"covered": {"rev-vdW-DF2": -0.18, "r²SCAN+rVV10": -0.19, "optB88-vdW": -0.25, "RPBE": 0.11, "range": "0.36 eV, 197% of their mean size (0.07 eV without RPBE)", "signs": "differ, but only by RPBE's"}, "clean": {"rev-vdW-DF2": -0.2, "r²SCAN+rVV10": -0.23, "optB88-vdW": -0.26, "RPBE": 0.08}}, "rise_from_the_clean_face_eV": {"rev-vdW-DF2": 0.02, "r²SCAN+rVV10": 0.04, "optB88-vdW": 0.01, "RPBE": 0.03, "range": "0.03 eV, of values near zero (0.03 eV without RPBE)", "signs": "too near zero to tell"}, "in_rev-vdW-DF2": {"bonded": "O to 2 Ir", "bonded_on_the_clean_face": "O to 2 Ir", "bonds_to_the_slab_Å": {"O1–Ir(s)": [1.92, 1.93]}, "bader_charge_e": -0.77, "work_function_eV": {"the_layer_alone": 4.24, "with_it": 4.33}, "wavenumbers_cm-1": "158 409 558", "to_the_nearest_spectators_Å": ["O1–H(l) 3.38", "O1–H(l) 3.90", "O1–H(l) 6.32"], "structure_Å": "O1 0.00 0.00 1.27; Ir(s) -0.54 1.30 -0.04; Ir(s) 0.02 -1.42 -0.03; H(l) 3.27 0.65 1.84; H(l) -2.44 2.93 2.11; H(l) -3.45 -5.29 1.56"}, "notes": ["Some of the clean face's values are from a cell of another width."], "run_times": ["a search for a fragment's layers with the learned potential PET-MAD (220 atoms): 7,544 s on 16 vCPUs (AMD EPYC).", "anneals by molecular dynamics, and relaxations with a learned potential, and not DFT (150 atoms): 92 s on one shared H100.", "relaxations with a learned potential, and not DFT, 2 runs (150 to 151 atoms): 2 s each on one shared H100.", "rev-vdW-DF2 relaxation of a slab in our DFT code, 8 runs (150 to 151 atoms): 400 to 1,380 s each on 16 vCPUs (AMD EPYC, Intel Xeon).", "rev-vdW-DF2 single point on a slab in our DFT code, with a search for lower electronic states, 4 runs (150 to 151 atoms): 77 to 923 s each on 16 vCPUs (AMD EPYC, Intel Xeon).", "a search for a fragment's poses with the learned potential PET-MAD (121 atoms): 61 s on 16 vCPUs (AMD EPYC).", "a search for a fragment's poses among spectators with the learned potential PET-MAD (151 atoms): 388 s on 16 vCPUs (Intel Xeon).", "r²SCAN+rVV10 single point on a slab in our DFT code, with a search for lower electronic states, 2 runs (150 to 151 atoms): 275 to 534 s each on 16 vCPUs (AMD EPYC, Intel Xeon).", "optB88-vdW single point on a slab in our DFT code, with a search for lower electronic states, 2 runs (150 to 151 atoms): 89 to 316 s each on 16 vCPUs (AMD EPYC, Intel Xeon).", "RPBE single point on a slab in our DFT code, with a search for lower electronic states, 2 runs (150 to 151 atoms): 76 to 118 s each on 16 vCPUs (AMD EPYC, Intel Xeon).", "rev-vdW-DF2 force constants of an adsorbate by finite differences in our DFT code (151 atoms): 937 s on 16 vCPUs (Intel Xeon)."]}